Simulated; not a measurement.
{"material": "amorphous Ta₇₁Y₂₉ oxide", "nominal_atomic_percent": {"O": 68.85, "Ta": 22.12, "Y": 9.03}, "how_its_cells_were_made": "The learned potential PET-MAD-S 1.6 cooled 6 melts of about 100 atoms (starting temperature 4300 to 4500 K) at 95 to 98 K/ps, with its pressure corrected to DFT's, to 45% of their starting temperature, and then to 300 K in a few ps. VASP, in r²SCAN+rVV10 without spin, then relaxed each glass's atoms and volume at 0 K. Springs kept the hot anions from pairing. So fast a quench leaves more disorder than a real glass has, and the composition may really crystallise or unmix.", "cell": "Number 3 of 6. One cell's values scatter about the glass's.", "atoms_in_the_cell": {"O": 71, "Ta": 23, "Y": 9}, "structure": {"method": "A learned potential's quench, last relaxed in r²SCAN+rVV10 by our DFT code.", "cubic_cell_side_angstrom": 11.271, "positions_angstrom": {"O": [[6.8, 10.58, 0.62], [8.33, 11.22, 6.69], [3.74, 10.9, 4.22], [10.11, 1.23, 2.1], [5.89, 1.48, 3.59], [1.52, 3.59, 6.66], [2.35, 5.02, 10.81], [6.28, 7.43, 0.13], [5.06, 4.25, 4.48], [2.65, 0.18, 6.85], [4.6, 9.37, 10.4], [1.39, 6.04, 8.05], [0.89, 9.84, 9.14], [0.81, 1.74, 9.08], [7.43, 5.7, 3.41], [8.25, 5.29, 9.18], [8.7, 0.74, 4.32], [1.56, 9.54, 3.09], [9.03, 7.14, 1.65], [10.08, 6.44, 7.78], [2.2, 1.27, 2.29], [4.24, 9.55, 1.96], [10.08, 9.33, 5.2], [11.25, 5.86, 5.63], [4.14, 5.87, 7.54], [9.16, 3.34, 0.1], [0.82, 7.27, 1.91], [9.88, 3.61, 6.88], [3.08, 7.97, 8.65], [0.28, 2.69, 0.38], [9.87, 0.74, 10.37], [11.21, 4.24, 9.13], [3.88, 2.48, 8.16], [3.05, 10.99, 9.22], [6.56, 2.41, 11.06], [0.97, 8.16, 6.28], [11.25, 4.01, 2.81], [6.49, 8.32, 2.49], [5.57, 0.92, 9.27], [0.23, 0.2, 4.29], [6.93, 8.16, 5.99], [7.41, 5.3, 6.58], [1.97, 9.92, 0.51], [9.09, 6.99, 4.97], [3.48, 2.36, 10.87], [5.38, 1.26, 6.34], [5.39, 6.84, 4.65], [7.37, 5.0, 0.74], [6.51, 10.42, 5.16], [5.27, 5.67, 2.12], [4.3, 2.76, 2.12], [2.62, 4.89, 2.73], [11.2, 0.04, 6.93], [6.52, 3.38, 8.52], [8.74, 2.71, 9.09], [6.68, 7.46, 8.63], [0.83, 7.71, 10.42], [5.41, 4.6, 10.26], [10.84, 5.69, 0.07], [3.5, 8.52, 5.88], [7.54, 2.58, 6.0], [5.35, 10.08, 7.48], [3.18, 7.68, 0.16], [9.0, 8.53, 7.43], [10.6, 9.45, 1.06], [2.76, 5.8, 5.3], [3.1, 2.36, 4.76], [9.23, 7.86, 10.36], [3.33, 7.49, 3.24], [7.54, 10.03, 8.97], [8.36, 3.2, 2.82]], "Ta": [[4.15, 5.66, 3.61], [0.9, 5.77, 10.05], [4.46, 0.43, 7.75], [4.86, 2.74, 9.8], [7.23, 6.49, 5.17], [0.17, 4.65, 7.17], [9.93, 3.0, 1.92], [8.5, 7.19, 8.83], [2.82, 7.07, 6.87], [2.55, 9.21, 10.1], [5.62, 9.2, 0.71], [10.56, 7.72, 0.58], [2.47, 8.42, 1.83], [10.55, 2.41, 10.08], [3.73, 1.39, 3.4], [8.02, 3.65, 7.39], [1.3, 0.15, 8.27], [7.5, 3.97, 10.41], [10.04, 11.16, 5.38], [7.26, 9.72, 7.17], [6.93, 0.96, 5.04], [7.21, 6.69, 1.75], [10.37, 7.62, 6.23]], "Y": [[2.33, 3.32, 1.17], [3.71, 3.77, 6.32], [0.5, 11.14, 1.95], [5.05, 9.03, 4.22], [6.27, 3.59, 2.51], [0.87, 5.75, 3.59], [4.82, 6.74, 9.66], [7.66, 0.44, 10.26], [1.9, 10.07, 5.17]]}}, "density": {"method": "The volume that VASP's r²SCAN+rVV10 gave after the learned potential's quench.", "known_error": "It was 4% from the measured density (root mean square) in 45 oxide glasses and dense films.", "g_per_cm3": 7.07}, "thermal_conductivity": {"method": "Calculated by the harmonic theory of Allen and Feldman, in r²SCAN+rVV10 without spin, by our plane-wave PAW DFT code. That relaxed the cell's atoms again at its volume, to 0.003 eV/Å, and found its force constants by perturbation theory, at 500 eV and Γ. They were interpolated to 4×4×4 wavevectors, with the long-ranged forces of the Born charges. A mode's diffusivity sums its couplings to the others by the heat flux, and we gave that sum's delta function a Gaussian's standard deviation of 1 meV, which is four spacings of the lower half of the modes. The modes have Bose–Einstein statistics, and the structure is frozen at every temperature. Anharmonicity, the long free paths of sound waves, any electrons' heat and a film's interfaces are left out.", "known_error": "It usually reads low, and it failed its check on films. For about 55 bulk oxide glasses at room temperature, it gave a median 0.8 of the measured value, and 0.65 to 1.1 for eight in ten. About a quarter of those were measured as diffusivities, which we multiplied by our own heat capacities. For 19 oxide and nitride films the median was 0.8 too, but that range was 0.5 to 1.6, and it predicted the changes between one laboratory's films no better than assuming none. In–Zn and In–Ga–Zn oxides read 0.45 to 0.75, and no oxide of Hf or Zr could be checked. Other temperatures are nearly unchecked, and the cold values can be much lower still, as Si₃N₄'s was at 100 K.", "at_300_k_w_per_m_k": 0.671, "along_x_y_and_z_at_300_k_w_per_m_k": [0.729, 0.635, 0.65], "by_temperature_w_per_m_k": {"100 K": 0.353, "150 K": 0.473, "200 K": 0.56, "250 K": 0.624, "300 K": 0.671, "400 K": 0.733, "500 K": 0.769, "600 K": 0.791}}, "dielectric_response": {"method": "Perturbation theory in r²SCAN+rVV10 by our DFT code, on a shifted 2×2×2 mesh, with the ions' part from the harmonic modes at Γ. One soft mode can dominate that part in a cell.", "known_error": "These weren't themselves checked against measurements. In 356 oxide cells both constants were a median 2% above those of a method in VASP, whose static constant erred by about 25% against measured oxides. That one was 1.6 to 1.8 times too high for five of nine films with much La or Zr, and only 0.4 to 0.6 of the four highest measured constants, those of Nb₂O₅, SrTa₂O₆, LaLuO₃ and a bismuth borate.", "electronic_dielectric_constant": 4.07, "static_dielectric_constant": 18.3, "mean_born_charges_e": {"O": -2.39, "Ta": 5.73, "Y": 4.2}}, "run_times": ["r²SCAN+rVV10 relaxation, perturbation theory with a field and Allen–Feldman sums in our DFT code (103 atoms): 638 s on 16 vCPUs (AMD EPYC)."]}